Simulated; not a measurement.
{"formula": "Ca2RhIr3Si4", "space_group": "P-4m2", "property": "orbital make-up of the electronic states", "method": {"name": "r²SCAN, with Löwdin's projections of the states", "program": "our DFT code", "known_error": "In our tests on 61 crystals, our DFT code and VASP agreed within 0.05 eV on a centre and 1 point on a share nine times in ten, but another choice of orbitals often changes a share by 10 to 60% of itself, and typically moves a centre by 0.1 eV, or by 0.3 for an early metal's d and 0.7 for a metal's p."}, "notes": ["Our DFT code projects the states on free atoms' orbitals, made orthogonal by Löwdin's method, and our own script averages over energy, so counts and shares are approximate.", "A shell's centre is the mean energy of the middle 80% of its filled states, over all its element's atoms, and its marks are the means around their 10% and 90% points. Its count includes its share of the bonds, so a formally empty shell has one too.", "Energies are from the Fermi level, and states are counted down to −12 eV, or −17 for Si 3p. A shell may have gaps between its marks, so its centre is a mean and needn't be a level. Weight in a distant band can pull a mark far out, and the centre too.", "Densities of states are of both spins, and are converged to about 5%, except beside narrow peaks and in dips. Those at the Fermi level are averaged over about 0.1 eV, so beside a steep edge they take in its tail.", "The rest of the states lies in shells that aren't named, such as most elements' outer s, or in no orbital, as between the atoms. Most metals' empty p shells aren't projected on, so their neighbours' counts and shares take in part of that weight.", "The empty d shell of Ca is projected on for the shares, and not for the counts.", "The d shell of Ca is wide enough to take in part of the neighbours' states, so its weight at the Fermi level can be too high.", "These states are calculated without spin–orbit coupling, which would split Ir 5d."], "structure": {"cell": {"a": 4.113, "c": 9.871}, "sites": [["Ca", "2g", 0, 0.5, 0.2512], ["Rh", "1a", 0, 0, 0], ["Ir", "1b", 0.5, 0.5, 0], ["Ir", "2g", 0, 0.5, 0.6288], ["Si", "1c", 0.5, 0.5, 0.5], ["Si", "1d", 0, 0, 0.5], ["Si", "2g", 0, 0.5, 0.8745]], "relaxed_in": "r²SCAN", "starting_structure": "a calculated one from the Alexandria database"}, "values": {"filled_shells": {"Rh 4d": {"electrons_per_atom": 8.5, "centre_eV": -3.28, "lower_mark_eV": -5.7, "upper_mark_eV": -1.6}, "Ir 5d": {"electrons_per_atom": 8.3, "centre_eV": -3.47, "lower_mark_eV": -5.9, "upper_mark_eV": -1.6}, "Si 3p": {"electrons_per_atom": 2.9, "centre_eV": -4.23, "lower_mark_eV": -7.0, "upper_mark_eV": -0.9}}, "states_at_the_fermi_level_per_eV_per_atom": 0.42, "mean_states_per_eV_per_atom_in_ranges_from_the_fermi_level": {"−1.5 to 0 eV": 0.38, "−0.3 to 0 eV": 0.39, "0 to 0.3 eV": 0.47, "0 to 1.5 eV": 0.43}, "shares_at_the_fermi_level_percent": {"Si 3p": 35, "Ir 5d": 30, "Ca 3d": 16, "Rh 4d": 6, "the rest": 14}, "states_at_the_fermi_level_per_eV_per_atom_of_its_element": {"Ca 3d": 0.34, "Rh 4d": 0.25, "Ir 5d": 0.42, "Si 3p": 0.37}}, "ground_state": {"method": "r²SCAN", "program": "our DFT code", "energy_above_hull_meV_per_atom": 51, "magnetic_order": "none"}, "notes_on_the_results": {"notes": ["Within 1.5 eV of the Fermi level the density of states, per eV and atom and averaged over about 0.1 eV, is highest (0.49) at the upper end of that range. Within 1.5 eV of the Fermi level it is lowest (0.36) at −0.40 eV."]}, "run_times": {"this_property": ["Our DFT code, r²SCAN single point with density of states, 2 runs (10 atoms, 324 k-points, 1,792-point k-mesh for the density of states): 14 to 25 s each on 16 vCPUs (AMD EPYC).", "Of these, the runs added for the analysis of the shells (methods run: r²SCAN) used 3.7 vCPU-minutes.", "Of these, the runs added for the analysis of the Fermi level (methods run: r²SCAN) used 6.7 vCPU-minutes.", "A calculation may also rest on runs that weren't added for it."]}}